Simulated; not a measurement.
{"film": "amorphous InGaZnO₄", "defect": "an oxygen vacancy", "method": "Plane-wave PAW DFT in VASP 6.6.1, with the potentials In_d, Ga_d_GW, Zn, O and H, at 450 eV, in a periodic amorphous cell of about 72 metal atoms, made self-consistent at the one k-point (¼, ¼, ¼). Each run begins with a rough one in PBEsol, which in a charged cell gives a BRMIX warning, as it starts from neutral atoms. Every run is a single point at a structure that r²SCAN relaxed in our DFT code, in a cell that a learned potential had quenched. A defect's structure is a minimum from a search about one site. It needn't be the lowest there, nor its charge the stable one. The cell has one defect for about 100 O, and a uniform background cancels any charge. Its O are matched to the perfect film's by the least movement, which also names any vacant site, and a distance from the defect is from the nearest of that site and its H. The O K edge is the absorption of X-rays by one O's 1s electron, in the dipole approximation, as the mean of three polarisations. The cell is made self-consistent, without spin, with a whole 1s electron or half of one taken from that O and from the cell, in the meta-GGA r²SCAN or LAK. With that density held, the empty levels are found at four special k-points. A line's energy is its level, plus the cost in total energy of the whole hole in the same functional, plus one constant for each method, which puts crystalline ZnO's highest peak at 537.6 eV, the median of seven published spectra, which span 1.1 eV. Lines are Gaussians, 1 eV wide at half height, and there are no vibrations or excitations of a second electron. Everything is for 528 to 548 eV. The edge is where the cross-section first reaches 0.25 Mb, the mean energy is weighted by it, and a peak is a maximum that stands out by 3% of the highest. An initial-state shift is the depth of r²SCAN's 1s level with no hole, less the mean in the perfect cell. For that, the levels of the half of the atoms that lie furthest from the defect are aligned with the perfect cell's. The O is the hydroxyl's, or at a vacancy the one within 4 Å whose level the vacancy changes most, up or down. It's compared with the O at the same site of the perfect film. A film's spectrum would be the mean over all its O. In, Ga and Zn count as bonded to O within 2.65, 2.35 and 2.5 Å, and to H within 2.45, 2.2 and 2.25, and H to O within 1.3.", "film's_making": "The film is modelled by 8 cubic, periodic and stoichiometric cells of 168 atoms, with no surface and no hydrogen of their own. A learned potential cooled each from a melt, at 10 K/ps from 1,900 to 700 K, at no pressure. r²SCAN relaxed the cells to zero pressure, though a cube keeps a shear stress of about 1 GPa, and aged them: it put a vacancy (neutral, and +2) or a proton at each O, or a hydride beside each metal atom, relaxed, undid that and relaxed again, and kept any form that was over 0.04 eV lower with no O–O or metal–metal bond. A wider search can still find lower ones. A sputtered or ALD film isn't made so, and its structure may differ.", "known_errors": "At three sites in r²SCAN with a whole hole, a 3×3×3 mesh in place of the four k-points changed the cross-section by 1% on average, and moved the edge and peaks by at most 0.1 eV, though a faint peak can come or go. No larger cell was tried, and no second code has repeated a spectrum.", "lab_check": "Six measured peaks of crystalline β-Ga₂O₃, In₂O₃ and Mg(OH)₂ were compared with our nearest ones. On the scale that we had fixed beforehand, from the highest peaks of ZnO and MgO, r²SCAN's with a whole hole were 1.0 eV off on average, or 30% of the peaks' spacing, which misses our bar of 15%. That matched different peaks of MgO, so after seeing the spectra we set the scale here on ZnO alone. On it the miss is 0.5 eV (15%) with a whole hole in either functional, which is no fresh test. Half a hole does as well on the oxides, but gives no separate first peak in the hydroxide. The heights weren't checked, and we found no measured spectrum of a film like these or of a defect.", "series": "O K edges: oxygen vacancies in amorphous InGaZnO₄", "cell": {"name": "cell 4, site 130", "atoms_with_no_defect": "In24 Ga24 Zn24 O96", "side_Å": 12.96, "film's_density_g/cm³": 5.84}, "charge": "0", "metals_about_the_vacant_site_in_the_perfect_film": "Ga2Zn", "atoms_within_4_Å_of_the_defect_or_described_below,_by_their_numbers_in_this_cell,_xyz_in_Å": "the vacant site: 0.00 0.00 0.00; Ga 29: -0.57 -0.60 -1.03; Zn 70: 1.74 0.49 -0.68; O 154: -2.02 -0.08 0.05; O 159: -0.46 -2.36 -0.31; Ga 25: -1.66 0.39 1.81; O 118: 2.31 -0.14 1.39; O 96: -0.26 1.56 2.31; O 83: -1.39 2.77 -0.16; Ga 47: 1.35 0.64 2.76; O 120: -1.15 -0.52 -2.93; O 143: 2.77 -1.33 -1.26; Zn 57: -1.62 -2.75 1.12; O 133: -1.83 -1.32 2.55; In 19: 1.45 -2.99 -0.85; O 107: 1.74 1.04 -2.77; Zn 59: -0.02 0.94 -3.41; In 21: -3.22 1.71 -0.27; O 165: 3.07 1.99 -0.25; Zn 66: -0.67 3.41 1.43; Ga 38: 2.99 -1.83 1.78; O 91: -3.13 1.48 1.97", "about_this_form": ["In r²SCAN this form's highest filled level lies 0.3 to 0.7 eV under the conduction edge. "], "O": "atom 96", "is": "the most changed O within 4 Å", "neighbours_(and_how_many_O_each_metal_has)": "Ga at 1.89 Å (4 O), Ga at 1.91 Å (4 O), Zn at 2.08 Å (4 O), Zn at 2.14 Å (4 O)", "from_the_defect_Å": 2.8, "in_the_perfect_film": "Ga at 1.88 Å (4 O), Ga at 1.97 Å (5 O), Zn at 2.05 Å (4 O), Zn at 2.07 Å (4 O)", "moved_from_there_Å": 0.14, "initial-state_shift_in_r²SCAN_eV": 1.08, "of_which_the_change_from_the_perfect_film_eV": 0.48, "absorption_in_the_perfect_film": {"cross-section_in_Mb_at_every_0.5_eV_from_528_eV": {"r²SCAN, whole hole": "0.00 0.00 0.00 0.00 0.00 0.00 0.00 0.01 0.05 0.15 0.33 0.64 1.06 1.33 1.46 1.39 1.15 0.89 0.70 0.60 0.52 0.51 0.52 0.51 0.46 0.49 0.57 0.58 0.54 0.53 0.51 0.45 0.42 0.42 0.42 0.43 0.45 0.42 0.39 0.36 0.34", "r²SCAN, half a hole": "0.00 0.00 0.00 0.00 0.00 0.00 0.01 0.04 0.09 0.16 0.26 0.49 0.77 1.07 1.41 1.58 1.43 1.16 1.02 0.82 0.70 0.69 0.67 0.58 0.55 0.65 0.73 0.71 0.69 0.66 0.59 0.55 0.55 0.50 0.50 0.54 0.54 0.51 0.47 0.42 0.41", "LAK, whole hole": "0.00 0.00 0.00 0.00 0.00 0.00 0.00 0.02 0.06 0.17 0.36 0.68 1.08 1.31 1.44 1.32 1.07 0.82 0.66 0.57 0.50 0.49 0.49 0.48 0.44 0.47 0.54 0.55 0.51 0.51 0.50 0.45 0.43 0.42 0.41 0.42 0.45 0.42 0.38 0.35 0.33"}, "peaks_in_eV_(and_Mb)": {"r²SCAN, whole hole": "535.1 (1.47), 541.3 (0.59)", "r²SCAN, half a hole": "535.5 (1.58), 541.1 (0.73), 545.7 (0.54)", "LAK, whole hole": "535.0 (1.44), 541.3 (0.56)"}, "edge_eV": {"r²SCAN, whole hole": 532.82, "r²SCAN, half a hole": 532.95, "LAK, whole hole": 532.75}, "mean_energy_eV": {"r²SCAN, whole hole": 538.89, "r²SCAN, half a hole": 539.24, "LAK, whole hole": 538.86}}, "absorption_with_the_defect": {"cross-section_in_Mb_at_every_0.5_eV_from_528_eV": {"r²SCAN, whole hole": "0.00 0.00 0.00 0.00 0.00 0.00 0.00 0.01 0.03 0.12 0.33 0.70 1.14 1.32 1.34 1.37 1.18 0.94 0.79 0.76 0.68 0.58 0.58 0.55 0.47 0.41 0.41 0.43 0.44 0.44 0.43 0.37 0.33 0.34 0.38 0.39 0.41 0.45 0.43 0.40 0.37", "r²SCAN, half a hole": "0.00 0.00 0.00 0.00 0.00 0.00 0.00 0.02 0.06 0.13 0.27 0.53 0.88 1.14 1.36 1.52 1.44 1.15 1.01 1.03 0.92 0.85 0.82 0.71 0.59 0.55 0.56 0.56 0.56 0.55 0.51 0.42 0.40 0.43 0.44 0.46 0.51 0.51 0.49 0.46 0.43", "LAK, whole hole": "0.00 0.00 0.00 0.00 0.00 0.00 0.00 0.01 0.04 0.14 0.37 0.77 1.16 1.28 1.30 1.31 1.11 0.88 0.75 0.73 0.64 0.56 0.56 0.52 0.44 0.39 0.40 0.42 0.42 0.43 0.41 0.36 0.33 0.34 0.37 0.38 0.41 0.44 0.42 0.38 0.36"}, "peaks_in_eV_(and_Mb)": {"r²SCAN, whole hole": "535.4 (1.37), 546.6 (0.45)", "r²SCAN, half a hole": "535.6 (1.53), 546.2 (0.52)", "LAK, whole hole": "535.3 (1.33), 546.6 (0.44)"}, "edge_eV": {"r²SCAN, whole hole": 532.85, "r²SCAN, half a hole": 532.95, "LAK, whole hole": 532.77}, "mean_energy_eV": {"r²SCAN, whole hole": 538.71, "r²SCAN, half a hole": 539.04, "LAK, whole hole": 538.67}}, "change_from_the_perfect_film_eV": {"edge": {"r²SCAN, whole hole": 0.03, "r²SCAN, half a hole": 0.0, "LAK, whole hole": 0.03}, "mean energy": {"r²SCAN, whole hole": -0.19, "r²SCAN, half a hole": -0.21, "LAK, whole hole": -0.19}}, "run_times": ["r²SCAN ground state, with core levels and field gradients, in VASP, 2 runs (167 to 168 atoms): 669 to 1,881 s each on 16 vCPUs (AMD EPYC, Intel Xeon).", "r²SCAN single point with a core hole, and its absorption at that density, in VASP, 2 runs (167 to 168 atoms): 2,125 to 2,132 s each on 16 vCPUs (AMD EPYC).", "r²SCAN single point with half a core hole, and its absorption at that density, in VASP, 2 runs (167 to 168 atoms): 2,138 to 2,184 s each on 16 vCPUs (AMD EPYC, Intel Xeon).", "LAK single point with a core hole, and its absorption at that density, in VASP, 2 runs (167 to 168 atoms): 2,603 to 3,096 s each on 16 vCPUs (AMD EPYC).", "LAK ground state, with core levels and field gradients, in VASP, 2 runs (167 to 168 atoms): 899 to 911 s each on 16 vCPUs (AMD EPYC)."]}